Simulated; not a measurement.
{"formula": "Ti3O", "space_group": "P312", "property": "surface energy and work function", "of": {"face": "(1 0 -1 0)", "terminations": ["Ti6O, with Ti6O2 at 1.50 Å beneath it as cut", "Ti6O3, with Ti6O2 at 1.46 Å beneath it as cut"]}, "method": {"name": "r²SCAN on a slab", "program": "dft", "known_error": "In our r²SCAN tests, work functions were 0.2 eV too low on average and up to 0.7 (37 faces of 16 crystals), and five elements' mean surface energies within 21% of measurement; compounds' are untested."}, "notes": ["The surface stress is rough: in our test on one face of a metal, it went from 0.8 to 1.9 N/m with the mesh and the thickness.", "The cut breaks 49.3 Ti–Ti (2.80 to 3.06 Å) and 11.0 Ti–O (2.11 Å) bonds per nm², for the two new faces together.", "The slab's two sides differ, so its energy and stress are their means, and any pair of numbers is in the order of the terminations.", "The slab is bare and stoichiometric. A learned potential (PET-OMat) chose its cut and starting positions, from which r²SCAN relaxed it, with its middle held. A reconstruction may have been missed, and no other thickness was tried.", "The remaining notes are on the crystal's structure and ground state.", "A real form can lie above another if it is made at high pressure or temperature. DFT can also misrank two forms, as r²SCAN puts rutile above anatase, and hcp Co above bcc."], "caution": "The crystal's structure or ground state is in some doubt; see the notes after the results.", "structure": {"cell": {"a": 5.131, "c": 14.221}, "sites": [["Ti", "6l", 0.0066, 0.3339, 0.9117], ["Ti", "6l", 0.3334, 0.0052, 0.5787], ["Ti", "6l", 0.3338, 0.0062, 0.2447], ["O", "1a", 0, 0, 0], ["O", "1c", "1/3", "2/3", 0], ["O", "2g", 0, 0, 0.3332], ["O", "2i", "2/3", "1/3", 0.3331]], "relaxed_in": "r²SCAN", "starting_structure": "a calculated one from the Materials Project", "slab": {"atoms": 72, "thickness_A": 13.3, "surface_cell": {"a": 5.13, "b": 14.22, "gamma": 90.0}}}, "values": {"mean_surface_energy_J_per_m2": 2.38, "work_function_eV": [3.13, 3.11], "mean_tensile_surface_stress_averaged_over_directions_N_per_m": 1.8, "outer_atoms_move_out_from_slab_middle_A": [{"Ti": -0.1, "O": -0.09}, {"Ti": -0.09, "O": -0.1}]}, "ground_state": {"method": "r²SCAN", "program": "dft", "energy_above_hull_meV_per_atom": 10, "magnetic_order": "none"}, "notes_on_the_results": {"notes": ["Another cut of this face gives 2.31 J/m², as the mean of its two sides.", "The remaining notes are on the crystal's structure and ground state.", "The crystal lies 10 meV per atom above another structure of this formula, one from our own calculations in space group Cmmm."]}, "run_times": {"this_property": ["The learned potential PET-OMat, first guess at the structure, which DFT may not use (24 atoms): 8 s on 4 vCPUs (AMD EPYC).", "The learned potential PET-OMat, screening and relaxations of candidate slabs, 4 runs: from 47 s (at most 112 atoms, 1 face) to 3.0 min (at most 190 atoms, 8 faces) on 16 vCPUs, summing to 7.7 min.", "r²SCAN relaxation in a fixed cell, 6 runs (cell with vacuum): from 28 s (24 atoms, 64 k-points, 4 steps) to 9.6 min (120 atoms, 15 k-points, 5 steps) on 16 vCPUs, summing to 21 min.", "r²SCAN single point, 10 runs: from 28 s (24 atoms, 121 k-points, cell with vacuum) to 8.0 min (120 atoms, 28 k-points, cell with vacuum) on 16 vCPUs (AMD EPYC), summing to 27 min.", "Together these used 15 vCPU-hours.", "These runs were for 6 cuts of its faces together."]}}